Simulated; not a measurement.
{"formula": "Mg4CuGa", "space_group": "C2/c", "property": "optical response and colour of a metal", "method": {"name": "r²SCAN", "program": "dft", "known_error": "In our tests on 21 metals, its reflectance near 633 nm missed the measured one by 4 percentage points in the median, but by 19 to 28 in copper, TiN and AuAl₂, and in an earlier test by 38 in VN."}, "notes": ["The spectrum is that of independent particles, without local fields or spin–orbit coupling. The free electrons' damping isn't calculated, but taken as 0.1 eV. The transitions between bands are smeared by 0.1 eV, and their lifetimes, which would smooth peaks and dips, are left out.", "A reflectance is a flat surface's at normal incidence, and the colour is that of its mirror reflection in daylight. They and ε are means over polarisations. The film is free-standing and has that mean ε, and the sunlight is AM1.5G. The sphere is far smaller than the wavelength, and a value for a range is a mean over photon energy.", "The lowest plasmon is taken as the first energy at which ε₁ rises through zero with an ε₂ under 2, or under 5 if that zero is sharp. The strongest peak of energy loss can lie far higher. Over 8 eV ε₁ often grazes zero, so the plasmon can be many eV wide, and another zero could have counted. Its energy hasn't been tested against measurement."], "structure": {"cell": {"a": 7.933, "b": 12.23, "c": 5.121, "beta": 111.37}, "sites": [["Mg", "8f", 0.1147, 0.1782, 0.0662], ["Mg", "8f", 0.2034, 0.4223, 0.3379], ["Cu", "4e", 0, 0.0027, 0.25], ["Ga", "4e", 0, 0.6274, 0.25]], "relaxed_in": "r²SCAN", "starting_structure": "a calculated one from the Alexandria database"}, "values": {"unscreened_plasma_energy_of_free_electrons_eV": 5.39, "least_unscreened_plasma_energy_over_polarisations_eV": 5.01, "polarisation_of_plasmon_and_onset": "in the direction in which the crystal conducts best", "lowest_plasmon_eV": 11.86, "interband_onset_eV": null, "reflectance_percent": {"450 nm": 79, "550 nm": 79, "633 nm": 77, "650 nm": 77}, "permittivity_at_633_nm": {"ε1": -24, "ε2": 23}, "interband_ε2": {"0.5 eV": 131, "0.75 eV": 77, "1 eV": 60, "1.25 eV": 47, "1.5 eV": 35, "2 eV": 22, "3 eV": 7.2, "5 eV": 1.8}, "plasmonic_quality_−ε1/ε2_at_633_nm": 1.0, "colour_CIELAB": {"L*": 91, "a*": 0, "b*": -1, "C*": 1}, "sunlight_absorbed_by_an_opaque_piece_percent": 21, "daylight_through_a_10_nm_film_percent": 17, "width_of_hyperbolic_range_eV": 0.0, "absorption_of_a_small_sphere_in_water_um2_per_um3": {"400 to 700 nm": 8.9, "700 to 1350 nm": 2.4}, "mean_interband_ε2_from_800_to_2500_nm": 64}, "ground_state": {"method": "r²SCAN", "program": "dft", "energy_above_hull_meV_per_atom": 46, "magnetic_order": "none"}, "notes_on_the_results": {"notes": ["The free electrons' plasma energy is 5.39 eV (5.7 at 9° from a, 5.4 nearly perpendicular to the ab plane and 5.0 along b). The plasmon is given for light polarised in the direction in which the crystal conducts best. With the transitions between bands, the lowest plasmon lies at 11.86 eV, where that polarisation's ε₁ rises through zero and ε₂, with the free electrons' part, is 0.29.", "For light polarised in the direction in which the crystal conducts best, the ε₂ of the transitions between bands is already over 1 at 0.3 eV, the lowest energy that is looked at, so no onset is given. A clear window, in which it stays under 1 just above the plasmon, is looked for only where the plasmon lies under 5 eV.", "At 633 nm, depending on the polarisation, the reflectance runs from 76 to 79%, a contrast of 3 points.", "The absorption of a small sphere of it in water has no strong, clear peak between 0.5 and 5 eV, but rises to 206 μm² per μm³ by 5 eV. The sphere's plasmon needs ε₁ near −3.5 and a small ε₂.", "The remaining notes are on the crystal's structure and ground state.", "Another structure of this formula, one from Alexandria in space group I422, lies 22 meV per atom below the crystal."]}, "run_times": {"this_property": ["r²SCAN single point with independent-particle optics (12 atoms, 324 k-points, 141 bands, k·p interpolation between the k-points): 96 s on 16 vCPUs (Intel Xeon)."]}}